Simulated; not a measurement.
{"formula": "SrGa12O19", "space_group": "P6_3mc", "property": "orbital make-up of the electronic states", "method": {"name": "r²SCAN, with Löwdin's projections of the states", "program": "our DFT code", "known_error": "In our tests on 61 crystals, our DFT code and VASP agreed within 0.05 eV on a centre and 1 point on a share nine times in ten, but another choice of orbitals often changes a share by 10 to 60% of itself, and typically moves a centre by 0.1 eV, or by 0.3 for an early metal's d and 0.7 for a metal's p."}, "notes": ["Our DFT code projects the states on free atoms' orbitals, made orthogonal by Löwdin's method, and our own script averages over energy, so counts and shares are approximate.", "A shell's centre is the mean energy of the middle 80% of its filled states, over all its element's atoms, and its marks are the means around their 10% and 90% points. Its count includes its share of the bonds, so a formally empty shell has one too.", "What a shell has below the lowest energy that is counted, as in the 2s bands of N, O and F, is left out, so its count can be short.", "Energies are from the valence-band top, and states are counted down to −12 eV, or −17 for Ga 4s. A shell may have gaps between its marks, so its centre is a mean and needn't be a level. Weight in a distant band can pull a mark far out, and the centre too.", "The shares of the highest filled and the lowest empty state are means over any states that are degenerate with them. Those within 0.3 eV can differ, since a flatter band nearby can outweigh that state.", "The rest of the states lies in shells that aren't named, such as most elements' outer s, or in no orbital, as between the atoms. At the lowest empty state it is so large that the named shells are a poor description. Most metals' empty p shells aren't projected on, so their neighbours' counts and shares take in part of that weight.", "The empty d shell of Sr is projected on for the shares, and not for the counts.", "The d shell of Sr is wide enough to take in part of the neighbours' states, so its weight in the filled states can be too high.", "The remaining notes are on the crystal's structure and ground state.", "The gap in r²SCAN is typically 20 to 30% too narrow, by our tests."], "structure": {"cell": {"a": 5.797, "c": 22.816}, "sites": [["Sr", "2b", "1/3", "2/3", -0.0005], ["Ga", "2a", 0, 0, 0.0074], ["Ga", "2a", 0, 0, 0.251], ["Ga", "2b", "1/3", "2/3", 0.2781], ["Ga", "2b", "1/3", "2/3", 0.4409], ["Ga", "2b", "1/3", "2/3", 0.5609], ["Ga", "2b", "1/3", "2/3", 0.7237], ["Ga", "6c", 0.1678, 0.8322, 0.8605], ["Ga", "6c", 0.1688, 0.8312, 0.1418], ["O", "2a", 0, 0, 0.1003], ["O", "2a", 0, 0, 0.3996], ["O", "2b", "1/3", "2/3", 0.1956], ["O", "2b", "1/3", "2/3", 0.8061], ["O", "6c", 0.1552, 0.8448, 0.698], ["O", "6c", 0.1557, 0.8443, 0.3029], ["O", "6c", 0.1821, 0.8179, 0.5014], ["O", "6c", 0.4955, 0.5045, 0.1009], ["O", "6c", 0.4956, 0.5044, 0.9011]], "relaxed_in": "r²SCAN", "starting_structure": "a calculated one from the Materials Project"}, "values": {"filled_shells": {"Ga 4s": {"electrons_per_atom": 0.5, "centre_eV": -5.88, "lower_mark_eV": -7.6, "upper_mark_eV": -3.6}, "Ga 4p": {"electrons_per_atom": 0.7, "centre_eV": -3.73, "lower_mark_eV": -5.9, "upper_mark_eV": -1.8}, "O 2p": {"electrons_per_atom": 5.0, "centre_eV": -2.6, "lower_mark_eV": -5.8, "upper_mark_eV": -0.6}}, "shares_within_0.3_eV_of_the_valence_band_top_percent": {"O 2p": 95, "Sr 4d": 1, "Ga 4p": 1, "the rest": 2}, "shares_within_0.3_eV_of_the_conduction_band_bottom_percent": {"Ga 4s": 50, "O 2p": 9, "Ga 4p": 4, "the rest": 37}, "shares_of_the_highest_filled_state_percent": {"O 2p": 98, "the rest": 1}, "shares_of_the_lowest_empty_state_percent": {"Ga 4s": 54, "O 2p": 4, "Ga 4p": 2, "the rest": 40}}, "ground_state": {"method": "r²SCAN", "program": "our DFT code", "energy_above_hull_meV_per_atom": 0, "magnetic_order": "none"}, "run_times": {"this_property": ["Our DFT code, r²SCAN single point with density of states, 2 runs (64 atoms, 75 k-points, 363-point k-mesh for the density of states): 3.5 to 3.9 min each on 16 vCPUs (AMD EPYC).", "Of these, the runs added for the analysis of the shells (methods run: r²SCAN) used 62 vCPU-minutes.", "Of these, the runs added for the analysis of the band edges (methods run: r²SCAN) used 57 vCPU-minutes.", "A calculation may also rest on runs that weren't added for it."]}}